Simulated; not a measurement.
{"formula": "ScGaAl6", "space_group": "Cmmm", "property": "orbital make-up of the electronic states", "method": {"name": "r²SCAN, with Löwdin's projections of the states", "program": "our DFT code", "known_error": "In our tests on 61 crystals, our DFT code and VASP agreed within 0.05 eV on a centre and 1 point on a share nine times in ten, but another choice of orbitals often changes a share by 10 to 60% of itself, and typically moves a centre by 0.1 eV, or by 0.3 for an early metal's d and 0.7 for a metal's p."}, "notes": ["Our DFT code projects the states on free atoms' orbitals, made orthogonal by Löwdin's method, and our own script averages over energy, so counts and shares are approximate.", "A shell's centre is the mean energy of the middle 80% of its filled states, over all its element's atoms, and its marks are the means around their 10% and 90% points. Its count includes its share of the bonds, so a formally empty shell has one too.", "Energies are from the Fermi level, and states are counted down to −17 eV. A shell may have gaps between its marks, so its centre is a mean and needn't be a level. Weight in a distant band can pull a mark far out, and the centre too.", "Densities of states are of both spins, and are converged to about 5%, except beside narrow peaks and in dips. Those at the Fermi level are averaged over about 0.1 eV, so beside a steep edge they take in its tail.", "The rest of the states lies in shells that aren't named, such as most elements' outer s, or in no orbital, as between the atoms. Most metals' empty p shells aren't projected on, so their neighbours' counts and shares take in part of that weight.", "The d shell of Sc is wide enough to take in part of the neighbours' states, so its weight in the filled states and at the Fermi level can be too high."], "values": {"filled_shells": {"Sc 3d": {"electrons_per_atom": 2.2, "centre_eV": -1.99, "lower_mark_eV": -5.4, "upper_mark_eV": -0.3}, "Ga 4s": {"electrons_per_atom": 1.1, "centre_eV": -6.26, "lower_mark_eV": -10.2, "upper_mark_eV": -1.5}, "Ga 4p": {"electrons_per_atom": 2.2, "centre_eV": -4.04, "lower_mark_eV": -8.3, "upper_mark_eV": -0.8}, "Al 3p": {"electrons_per_atom": 2.1, "centre_eV": -4.05, "lower_mark_eV": -8.5, "upper_mark_eV": -0.9}}, "states_at_the_fermi_level_per_eV_per_atom": 0.35, "mean_states_per_eV_per_atom_in_ranges_from_the_fermi_level": {"−1.5 to 0 eV": 0.41, "−0.3 to 0 eV": 0.35, "0 to 0.3 eV": 0.37, "0 to 1.5 eV": 0.42}, "shares_at_the_fermi_level_percent": {"Al 3p": 46, "Sc 3d": 23, "Ga 4p": 10, "Ga 4s": 2, "the rest": 19}, "states_at_the_fermi_level_per_eV_per_atom_of_its_element": {"Sc 3d": 0.64, "Ga 4s": 0.068, "Ga 4p": 0.29, "Al 3p": 0.22}}, "structure": {"cell": {"a": 6.029, "b": 9.495, "c": 4.737}, "sites": [["Sc", "2a", 0, 0, 0], ["Ga", "2b", 0.5, 0, 0], ["Al", "4e", 0.25, 0.25, 0], ["Al", "4h", 0.287, 0, 0.5], ["Al", "4j", 0, 0.2232, 0.5]], "relaxed_in": "r²SCAN", "starting_structure": "a calculated one from the Alexandria database"}, "ground_state": {"method": "r²SCAN", "program": "our DFT code", "energy_above_hull_meV_per_atom": 115, "magnetic_order": "none"}, "notes_on_the_results": {"notes": ["Within 1.5 eV of the Fermi level the density of states, per eV and atom and averaged over about 0.1 eV, is highest (0.51) at the upper end of that range. Within 1.5 eV of the Fermi level it is lowest (0.34) at −0.30 eV."]}, "run_times": {"this_property": ["Our DFT code, r²SCAN single point with density of states (8 atoms, 392 k-points, 2,366-point k-mesh for the density of states): 21 s on 16 vCPUs (Intel Xeon)."]}}